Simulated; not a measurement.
{"formula": "FeS2O6", "space_group": "P-1", "property": "lattice thermal conductivity", "of": {"temperature_K": 300}, "method": {"name": "the phonons' Boltzmann equation with three-phonon, four-phonon and isotope scattering but none by spins, and wave-like tunnelling between branches, on forces from r²SCAN+U", "program": "The DFT code, and phono3py 4.13, with our own scripts for the force constants, the four-phonon rates and the isotopes' scattering", "known_error": "In our test of r²SCAN near 300 K on 44 crystals that are bonded in three dimensions, it lay typically 13% above single crystals' measured values and 50% above polycrystals', and one in ten was off by a factor of 2. None of those was a metal or a magnet, or held hydrogen. Our first tests had four-phonon rates from the quartic constants alone. With this record's method, on r²SCAN's or r²SCAN+rVV10's forces from the DFT code, 68 crystals' conductivities near 300 K lay a median of 12% above their measured values, and missed them by a factor of 1.3 on average. Most of those have no molecular ion."}, "notes": ["The crystal is taken as perfectly ordered, and any mixing of its elements on one kind of site, as in a solid solution, would usually lower the conductivity, and greatly if their masses differ widely.", "The conductivity is a mean over directions, for the perfect lattice as it is at 0 K, whether or not that survives to this temperature.", "The force constants were fitted to the forces in 70 randomly displaced supercells, with Born charges found by perturbation theory with PBEsol+U, on the crystal as relaxed in that, with a U of 3.5 eV on Fe.", "The forces are those of the antiferromagnetic state that was calculated, at 0 K. Heat that the spins carry is left out, and so is their scattering of phonons. That scattering would lower the lattice's part, above all where the spins are disordered. In our test at 300 K, MnF₂, MnO and MnTe, and NiO and Fe₂O₃ with a U, came out at 0.7 to 1.4 times their measured conductivities, but Cr₂O₃ at 3.4 times.", "The strongest bonds set the cubic forces' share, which says little of a loosely held atom.", "The carriers' medians are weighted by the heat that each mode carries, and that of the free path needn't be the product of the other two. These medians follow whichever modes still carry the heat, so more scattering can raise them.", "Branches are counted from the lowest at each wavevector.", "The phonons' mesh has 441 wavevectors, and a listed mode's share of the heat is that of all its equivalent wavevectors together. The modes nearest Γ also stand for the longer waves that the mesh misses, so their shares, and those of the lowest frequencies, depend on the mesh.", "Tunnelling between branches is in the conductivity, and is left out of the shares of the heat and of the medians.", "An element's sites are numbered in the order in which the structure lists them.", "The heat capacity and the diffusivity too are the vibrations' alone.", "Wavevectors q are in the reciprocal axes of the conventional cell.", "The remaining notes are on the crystal's structure and ground state.", "In our tests on oxides, the gap in r²SCAN with a U missed measured ones by 0.5 eV on average, and was about as often too wide as too narrow.", "r²SCAN+U can choose the wrong magnetic order, or give one to a crystal that really has none."], "values": {"conductivity_W_per_m_K": 2.6, "conductivity_by_axis_W_per_m_K": {"a": 3.2, "b": 2.2, "c": 2.3}, "principal_conductivities_W_per_m_K": [2.0, 2.4, 3.3], "isotopically_pure_conductivity_W_per_m_K": 2.6, "conductivity_in_100_nm_grains_W_per_m_K": 2.0, "conductivity_by_axis_within_one_100_nm_grain_W_per_m_K": {"a": 2.6, "b": 1.7, "c": 1.7}, "frequency_below_which_heat_is_carried_in_100_nm_grains_cm-1": {"50%": 56, "90%": 147}, "percent_of_heat_by_the_lowest_three_branches_in_100_nm_grains": 72, "lattice_thermal_diffusivity_mm2_per_s": 1.3, "isochoric_heat_capacity_MJ_per_m3_K": 1.93, "heat_carriers": {"median_free_path_nm": 21, "median_speed_km_per_s": 2.5, "median_lifetime_ps": 7.3, "percent_of_heat_capacity_that_carries_half_the_heat": 0.99}, "frequency_below_which_heat_is_carried_cm-1": {"50%": 48, "90%": 129}, "percent_of_heat_by_frequency_cm-1": {"0 to 20": 13, "20 to 40": 24, "40 to 60": 29, "60 to 80": 12, "80 to 100": 6, "100 to 120": 3, "120 to 140": 3, "140 to 160": 2, "160 to 180": 1, "180 to 200": 1, "over 200": 5}, "percent_of_heat_by_branch": {"1": 30, "2": 29, "3": 20, "4": 4, "5": 2, "6": 1, "7 to 54": 14}, "modes_that_carry_the_most_heat": [{"branch": 2, "at": "q = (0, 0, 1/7)", "equivalent_wavevectors": 2, "frequency_cm-1": 18, "speed_km_per_s": 2.3, "lifetime_ps": 68, "percent_of_heat": 2.1}, {"branch": 1, "at": "q = (0, 1/7, 0)", "equivalent_wavevectors": 2, "frequency_cm-1": 17, "speed_km_per_s": 2.2, "lifetime_ps": 65, "percent_of_heat": 2.0}, {"branch": 2, "at": "q = (0, 1/7, 0)", "equivalent_wavevectors": 2, "frequency_cm-1": 17, "speed_km_per_s": 2.4, "lifetime_ps": 56, "percent_of_heat": 2.0}, {"branch": 1, "at": "q = (1/9, 0, −1/7)", "equivalent_wavevectors": 2, "frequency_cm-1": 18, "speed_km_per_s": 2.5, "lifetime_ps": 56, "percent_of_heat": 2.0}, {"branch": 3, "at": "q = (0, 0, 1/7)", "equivalent_wavevectors": 2, "frequency_cm-1": 34, "speed_km_per_s": 4.4, "lifetime_ps": 16, "percent_of_heat": 1.9}, {"branch": 1, "at": "q = (1/9, 0, 0)", "equivalent_wavevectors": 2, "frequency_cm-1": 14, "speed_km_per_s": 2.5, "lifetime_ps": 60, "percent_of_heat": 1.8}, {"branch": 3, "at": "q = (1/9, 0, 0)", "equivalent_wavevectors": 2, "frequency_cm-1": 38, "speed_km_per_s": 5.8, "lifetime_ps": 11, "percent_of_heat": 1.8}, {"branch": 2, "at": "q = (1/9, 0, 0)", "equivalent_wavevectors": 2, "frequency_cm-1": 17, "speed_km_per_s": 2.8, "lifetime_ps": 43, "percent_of_heat": 1.7}], "heat_capacity_weighted_anharmonic_linewidth_percent_of_frequency": 2.8, "cubic_forces_at_classical_thermal_displacements_percent_of_harmonic": 14, "four_phonon_percent_of_heat_carrying_phonons_scattering": 9, "tunnelling_percent_of_conductivity": 10}, "structure": {"cell": {"a": 6.4, "b": 6.517, "c": 6.79, "alpha": 94.1, "beta": 113.14, "gamma": 90.17}, "sites": [["Fe", "2i", 0.1126, 0.3531, 0.2089], ["S", "2i", 0.0712, 0.8602, 0.2977], ["S", "2i", 0.3385, 0.6282, 0.6704], ["O", "2i", 0.0383, 0.6727, 0.144], ["O", "2i", 0.1678, 0.0292, 0.2264], ["O", "2i", 0.2036, 0.7051, 0.7891], ["O", "2i", 0.2457, 0.4326, 0.5461], ["O", "2i", 0.3372, 0.7906, 0.5126], ["O", "2i", 0.4228, 0.3817, 0.1864]], "relaxed_in": "r²SCAN+U (U = 2.5 eV on Fe)", "starting_structure": "a calculated one from the Alexandria database"}, "ground_state": {"method": "r²SCAN+U", "program": "dft", "energy_above_hull_meV_per_atom": 71, "magnetic_order": "antiferromagnetic"}, "notes_on_the_results": {"notes": ["The isotopes' scattering is by Tamura's formula, with each atom's density of modes from our own sum over 18,518 wavevectors, in place of phono3py's widths.", "The four-phonon rates are our own sum of the golden rule. Beside the quartic constants, their amplitude has the cubic ones in second order, which cancel much of the quartic term where stiff bonds swing.", "Resonances, which the three-phonon rates already count, are subtracted from the four-phonon ones, and a rate that then falls below zero is set to zero.", "The direction of the lowest principal value lies 37° from the normal to a and c.", "The value along a is rough, since in the relaxation-time approximation it changes by 20% between a coarser mesh of phonons and this one.", "The conductivity would be 9% higher without four-phonon scattering, and unchanged in the relaxation-time approximation.", "Our own correction for the longest sound waves, which phono3py's mesh samples poorly, gives 13% of the conductivity.", "The grains' walls are taken to scatter every phonon. The conductivity in grains includes 0.27 W/(m K) of tunnelling, which was calculated again with the walls' scattering added to the modes' widths. The values by axis within one grain include tunnelling.", "Tunnelling isn't calculated again for the mean values without four-phonon scattering and with one isotope of each element, but is held at 0.27 W/(m K).", "By the fitted force constants, the lowest optical mode at Γ is 77 cm⁻¹, with 44% of its kinetic energy on Fe, 43% on O (18% on O6 and 12% on O3) and 13% on S; and the lowest mode of the waves that double the cell, at q = (0, 0, 1/2), is 42 cm⁻¹, moving the atoms mostly along a, with 41% of its kinetic energy on O, 32% on Fe and 27% on S (17% on S2 and 10% on S1). A mode can be low because its atoms are heavy, so these shares needn't show which atom is held most loosely.", "A separate calculation of its harmonic spectrum, by frozen waves, found no imaginary mode at its own wavevectors."]}, "run_times": {"this_property": ["Drawing of randomly displaced supercells: 6 s on 4 vCPUs (AMD EPYC).", "r²SCAN+U single point, 74 runs (spin-polarised): from 22 s (108 atoms, 1 k-point) to 7.7 min (180 atoms, 2 k-points) on 16 vCPUs, summing to 2.2 h.", "PBEsol+U single point, 3 runs (36 atoms, spin-polarised): from 12 s (18 k-points) to 43 s (96 k-points) on 16 vCPUs (AMD EPYC), summing to 67 s.", "PBEsol+U search for the lowest filling of the orbitals (36 atoms, 6 k-points, spin-polarised, light settings): 40 s on 4 vCPUs (AMD EPYC).", "PBEsol+U relaxation (36 atoms, 18 k-points, spin-polarised, 10 steps): 38 s on 16 vCPUs (AMD EPYC).", "PBEsol+U single point with band energies, 3 runs (36 atoms, 96 k-points, spin-polarised): from 41 s (bands at 30 k-points) to 66 s (bands at 78 k-points) on 16 vCPUs (AMD EPYC), summing to 2.7 min.", "PBEsol+U DFPT permittivity and Born charges with their ground state (36 atoms, 18 k-points, spin-polarised): 7.6 min on 16 vCPUs (AMD EPYC).", "phono3py and our own script, phonon Boltzmann transport with three-phonon scattering and randomly sampled four-phonon processes, after a fit of force constants to given forces (18 atoms, 441 three-phonon q-points): 30 min on 16 vCPUs (AMD EPYC).", "Together these used 46 vCPU-hours."]}}